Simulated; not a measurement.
{"formula": "SrCaO2", "space_group": "I4_1/amd", "property": "relaxed structure and formation energy", "method": {"name": "r²SCAN", "program": "dft", "known_error": "On oxides and halides in our tests, it missed measured formation enthalpies by 0.07 eV per atom and volumes by 1% on average. Its competing phases and elements may have used one too. Put on one zero, their energies agreed within 0.13 meV per atom in nine of ten, but about one magnetic run in fifty ended in another state."}, "notes": ["A learned potential took the relaxation's first steps, and DFT finished it. No distortion of lower symmetry was looked for, except any that an order of spins or orbitals brings, so the crystal may be unstable against one.", "The hull is built from a list of measured and predicted phases of these elements, in the same method. Most of those were relaxed by a learned potential and then loosely by DFT, which in a few left the potential's cell as it was.", "The formation energy is relative to fcc Sr (ferromagnetic in r²SCAN, unlike the real metal; the moments lower that metal by about 8 meV per Sr atom), fcc Ca and O₂ molecules.", "The gap in r²SCAN is typically 20 to 30% too narrow, by our tests."], "values": {"formation_energy_eV_per_atom": -3.063, "energy_above_hull_meV_per_atom": 35, "cohesive_energy_eV_per_atom": 5.45, "band_gap_eV": 3.96, "gap_is_direct": true, "least_direct_gap_eV": 3.96, "density_g_per_cm3": 4.27, "volume_Å3_per_atom": 15.51, "magnetic_order": "none", "dimensions_of_bonding": 3, "is_polar": false, "nearest_neighbours_Å": {"Ca–O": 2.38, "Sr–O": 2.5}, "neighbours": {"Sr": "6 O (4 at 2.50 and 2 at 2.58 Å) [SrO₆ octahedron]", "Ca": "6 O (2 at 2.38 and 4 at 2.50 Å) [CaO₆ octahedron]", "O": "3 Ca (1 at 2.38 and 2 at 2.50 Å) and 3 Sr (2 at 2.50 and 1 at 2.58 Å)"}, "shortest_distances_of_other_pairs_Å": {"Sr–Sr": 3.52, "Sr–Ca": 3.52, "Ca–Ca": 3.52}, "lowest_mixture_of_other_formulas": [{"formula": "CaO", "space_group": "Fm-3m", "share_of_atoms": 0.5, "formation_energy_eV_per_atom": -3.219, "structure_is_from": "the Materials Project"}, {"formula": "SrO", "space_group": "Fm-3m", "share_of_atoms": 0.5, "formation_energy_eV_per_atom": -2.976, "structure_is_from": "the Materials Project"}], "energy_above_that_mixture_meV_per_atom": 35}, "structure": {"origin_choice": 2, "cell": {"a": 5, "c": 9.926}, "sites": [["Sr", "4a", 0, 0.75, 0.125], ["Ca", "4b", 0, 0.25, 0.375], ["O", "8e", 0, 0.25, 0.1351]], "relaxed_in": "r²SCAN", "before_relaxation": {"source": "a calculated one from the Alexandria database", "space_group": "I4_1/amd", "origin_choice": 2, "cell": {"a": 5.046, "c": 10.012}, "sites": [["Sr", "4a", 0, 0.75, 0.125], ["Ca", "4b", 0, 0.25, 0.375], ["O", "8e", 0, 0.25, 0.1349]]}}, "notes_on_the_results": {"notes": ["Through its 6 O, Sr shares edges with 4 Sr and 8 Ca, and corners with 4 Sr (Sr–O–Sr 175°) and 2 Ca. Through its 6 O, Ca shares edges with 8 Sr and 4 Ca, and corners with 2 Sr and 4 Ca (Ca–O–Ca 175°).", "Another structure of this formula, one from Alexandria in space group R-3m, lies 6 meV per atom below the crystal. That structure has a formation energy of −3.069 eV per atom and 15.4 Å³ per atom, and is listed with 4 atoms in its primitive cell. On its own mesh of k-points, that structure's gap is 3.9 eV in r²SCAN.", "No moments survive from a start with parallel spins.", "The band gap is direct, at Γ."]}, "run_times": {"relaxation_and_ground_state": ["The learned potential PET-MAD, first guess at the structure, which DFT may not use (8 atoms): 10 s on 4 vCPUs (AMD EPYC).", "r²SCAN single point, 2 runs (8 atoms): 6 s (75 k-points, spin-polarised) and 6 s (400 k-points) on 4 vCPUs (AMD EPYC).", "r²SCAN relaxation (8 atoms, 75 k-points, 5 steps): 6 s on 4 vCPUs (AMD EPYC).", "r²SCAN single point with band energies, 2 runs (8 atoms, 75 k-points): 4 s (bands at 6 k-points) and 7 s (bands at 61 k-points) on 4 vCPUs.", "Together these used 2.6 vCPU-minutes."]}}